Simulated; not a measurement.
{"formula": "FrNiInF6", "space_group": "Imma", "property": "altermagnetism and spin splitting", "method": {"name": "r²SCAN+U (U = 2.4 eV on Ni)", "program": "dft", "known_error": "Its classing of a given order agreed with a second analysis for all 137 antiferromagnets in our tests, and r²SCAN overstated the largest splitting by 40% in the one metal that we set against photoemission (Yang et al., arXiv:2405.12575)."}, "notes": ["These values belong to the calculated collinear order, which may well not be the real one, and another order would have others.", "The remaining notes are on the crystal's structure and ground state.", "Nearly all the compounds of Fr from which the hull is built are copies of like elements' compounds, so a missing competing phase is likelier than usual.", "In our tests on five chlorides and bromides, the gap in r²SCAN with a U was up to 1.5 eV too narrow. We have tested no fluoride, whose gap may be several eV too narrow.", "r²SCAN+U can choose the wrong magnetic order, or give one to a crystal that really has none."], "caution": "Some of these results are doubtful; see the notes after them.", "values": {"is_altermagnet": true, "largest_spin_moment_within_a_sphere_μB": 1.74, "wave_type": "d", "mean_splitting_in_the_top_1_eV_of_filled_states_eV": 0.012, "mean_splitting_in_the_bottom_1_eV_of_empty_states_eV": 0.048, "largest_splitting_in_those_filled_states_eV": 0.148, "is_clearly_below_other_sorts_of_order": false, "best_other_order_less_best_altermagnet_meV_per_magnetic_atom": 0.4}, "structure": {"cell": {"a": 7.466, "b": 7.745, "c": 10.658}, "sites": [["Fr", "4e", 0, 0.25, 0.601], ["Ni", "4c", 0.25, 0.25, 0.25], ["In", "4a", 0, 0, 0], ["F", "4e", 0, 0.25, 0.3081], ["F", "4e", 0, 0.25, 0.9203], ["F", "16j", 0.2034, 0.0628, 0.1219]], "relaxed_in": "r²SCAN+U (U = 2.4 eV on Ni)", "starting_structure": "a guess, made by putting other elements into another crystal's structure, with its cell estimated from like compounds, by learned potentials and a fit to DFT's volumes"}, "ground_state": {"method": "r²SCAN+U", "program": "dft", "energy_above_hull_meV_per_atom": 0, "magnetic_order": "antiferromagnetic"}, "notes_on_the_results": {"notes": ["In the calculated order, spins are opposed in all of the Ni–Ni pairs at 3.73 Å. The real crystal's pattern can be another.", "It is an altermagnet, of d-wave type. No translation or inversion takes one spin's atoms to the other's, but a twofold rotation does. So the two spins' bands are split, with a sign that changes across two surfaces through Γ. Of the orders that were searched, the best that isn't an altermagnet lies within 0.5 meV per Ni of it, which is too close to rank. That compares the best order of each sort on the structure and k-points of the search's rougher runs, and so leaves out what each gains by relaxing. An order that alternates from cell to cell is no altermagnet. For each of the 4 distinct ways to double the cell, the one that is most like this order was also run, with no atom moved from this order's own relaxed structure. The lowest of those, which alternates across the (011) planes, lies within 0.5 meV per Ni of it, which is too close to rank. The energy that is given for the best other order counts the lowest of the doubled cells too.", "The splittings leave out spin–orbit coupling, and are between each band and the same band of the other spin at its k-point. A mean splitting is over a mesh of 251 k-points that is skewed to keep off the planes where symmetry allows no splitting. The largest splitting found in the top 1 eV of the filled states is 0.15 eV, between −0.96 and −0.81 eV from the valence top, at a point near k = (0.42, 0.07, 0.45). Bands are paired in order of energy, which understates a splitting where they cross. Here k is in the reciprocal axes of the conventional cell."]}, "run_times": {"this_property": ["r²SCAN+U single point with band energies (18 atoms, 5×5×5 k-mesh, bands at 125 k-points, spin-polarised): 91 s on 16 vCPUs (Intel Xeon).", "r²SCAN+U single point, 5 runs (spin-polarised): from 46 s (18 atoms, 4×4×4 k-mesh) to 95 s (36 atoms, 32 k-points) on 16 vCPUs (Intel Xeon), summing to 6.2 min.", "Together these used 2.1 vCPU-hours."]}}